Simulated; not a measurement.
{"material": "amorphous La₂Si₂O₇", "defect": "interstitial Cl", "method": "These results are calculated by density functional theory, in the hybrid HSE06 unless a key names another functional. The film is modelled by 6 periodic cells, with no surface, which were chosen from 8 for a low energy, a wide gap and few dangling bonds. First the learned potential PET-MAD-S 1.6 quenched them from the melt at about 70 K/ps, with springs to keep hot anions from pairing. r²SCAN then aged each by keeping whichever of over 100 local disturbances lowered it, and r²SCAN+rVV10 relaxed it to zero stress. Plain r²SCAN then relaxed its atoms once more. Each site is a random hollow of a cell. The film only relaxes about the defect, and isn't melted or annealed with it, so an impurity that was there during growth may be bonded otherwise. The search can move the defect by a bond or more, and to another place at each charge. Our plane-wave PAW DFT code relaxed each charge at fixed volume and spin, first in r²SCAN (500 eV) from distorted starts and from the neighbouring charges' structures, and then in HSE06 (450 eV) from the best of those, at Γ. Spin–orbit coupling and zero-point motion are left out. Charged cells have Kumagai and Oba's correction, and vertical levels that of Gake et al., both in our own code, with the film's dielectric constants from perturbation theory in r²SCAN, at Γ in one to three of its cells.", "known_error": "In our tests, mostly on vacancies, H and main-group guests in oxides and nitrides, a site's thermodynamic level in HSE06 moved by 0.05 eV in VASP at the same structures (root mean square), by 0.2 in a cell four times as large, and by 0.2 with 60% more starts, which moved a mean of six sites by 0.1. Most hardly moved, and a few by 1 eV or more. Those starts moved HSE06's vertical levels by 0.4 eV, and formation energies in both HSE06 and r²SCAN by 0.2, apart from two sites in Si₃N₄. Where we compared them, HSE06's gaps of such cells lay from about 1.5 eV under measured ones (SiO₂ and AlN) to about 1 over (Nb₂O₅), so whether a level near an edge is in a real film's gap isn't settled.", "check_against_measurements": "In HSE06, eleven vertical levels in amorphous oxides were 0.9 eV from measured absorption, photoemission and detrapping energies (root mean square), which misses our bar of 0.6, though an absorption also has the attraction that these leave out. The error in a change was 1.2 eV, against 2.1 for predicting none. HSE06's thermodynamic levels in two silicate glasses failed against redox potentials in melts: under 80% of pairs were in order, and changes were worse than predicting none. A melt compensates each charge and these cells don't, and the errors follow the defect's charge, by about 1 eV for each unit.", "definitions": "A level is the Fermi level at which two relaxed charges are equal in energy, whatever barrier lies between them. A vertical level keeps the atoms of its first charge, and has no attraction between electron and hole. Each method's edges are its own highest filled and lowest empty levels of the same cell with nothing added. They can be tail states, and they and the film's own traps can lie on the miscoordinated atoms that a fast quench leaves. U is the level at which a charge gains an electron less that at which it loses one. It is given only at sites where every carrier is on or beside the defect, so its mean needn't be the difference of the mean levels. A carrier counts as spread if under about half of it lies in a sphere of 15 atoms' volume. So small a cell can't hold a shallow, hydrogen-like state. A state with no unpaired electron is spin-restricted. Each method has its own state of each charge, which is the lowest that it found, except that one with a spread carrier has to be 0.7 eV lower to count, and one with a carrier trapped elsewhere 0.5 eV. Charges that weren't tried can be lower, as the film itself can trap further carriers. A bond is any contact within 0.45 Å of the covalent radii's sum that no third atom bridges at over 80°. Formation energies have the Fermi level at the method's own valence edge, and exchange atoms with Cl₂ molecules. They leave out what the glass itself gained, where undoing the defect shows a gain. An atom's spin or share is that in its Voronoi cell.", "charges_tried": ["+1", "0", "−1"], "site": "4 of 6", "place_angstrom": [0.18, 1.03, 3.86], "the_host_cells_atoms_by_number_of_bonds_in_r2scan": {"La": {"7": 9, "8": 11}, "O": {"2": 6, "3": 37, "4": 27}, "Si": {"4": 20}}, "structure_before_relaxing_made_from_the_r2scan_host": {"lattice_angstrom": [[11.594, 0.433, 0.045], [0.423, 11.785, 0.27], [0.039, 0.266, 11.547]], "positions_angstrom": {"La1": [11.69, 1.93, 10.13], "La2": [5.4, 6.69, 3.81], "La3": [5.54, 3.78, 9.03], "La4": [1.68, 7.11, 2.46], "La5": [2.42, 5.55, 10.55], "La6": [10.77, 10.12, 4.49], "La7": [8.14, 5.8, 6.64], "La8": [7.86, 1.91, 0.59], "La9": [6.94, 9.87, 1.71], "La10": [2.31, 8.51, 5.87], "La11": [8.22, 9.17, 9.61], "La12": [11.23, 7.42, 8.13], "La13": [4.3, 11.31, -0.35], "La14": [8.88, 5.69, 10.52], "La15": [5.72, 9.76, 6.34], "La16": [11.24, 1.86, 6.17], "La17": [9.52, 6.13, 2.95], "La18": [7.69, 0.69, 6.08], "La19": [2.5, 3.75, 3.77], "La20": [3.79, 1.37, 6.9], "O21": [11.83, 5.57, 4.06], "O22": [1.17, 5.06, 8.59], "O23": [5.04, 6.18, 0.65], "O24": [7.42, 1.89, 9.53], "O25": [5.51, 12.78, 9.32], "O26": [6.96, 2.61, 4.5], "O27": [6.04, 2.8, 6.89], "O28": [5.96, 5.86, 8.06], "O29": [0.39, 9.15, 11.38], "O30": [3.55, 8.46, 3.29], "O31": [6.94, 7.68, 5.48], "O32": [5.33, 1.5, 0.43], "O33": [8.02, 8.3, 3.1], "O34": [1.81, 0.94, 11.66], "O35": [9.4, 1.95, 4.73], "O36": [0.67, 3.67, 10.91], "O37": [2.05, 1.39, 5.09], "O38": [5.17, 3.83, 1.8], "O39": [0.91, 8.43, 4.11], "O40": [6.08, 4.99, 5.26], "O41": [8.93, 7.01, 8.53], "O42": [1.37, 4.0, 6.07], "O43": [10.89, 7.77, 1.8], "O44": [10.59, 5.49, 6.58], "O45": [0.71, 11.15, 8.43], "O46": [10.34, 11.55, 6.72], "O47": [8.82, 4.54, 4.57], "O48": [3.11, 2.29, 1.72], "O49": [8.54, 3.02, 2.39], "O50": [0.53, 2.5, 1.81], "O51": [6.31, 8.57, 8.31], "O52": [4.29, 7.69, 7.0], "O53": [1.46, 4.9, 1.29], "O54": [5.73, 9.53, 3.85], "O55": [9.49, 2.04, 7.83], "O56": [4.49, 10.74, 1.95], "O57": [4.0, 3.8, 10.99], "O58": [3.32, 5.77, 3.69], "O59": [3.26, 3.56, 8.01], "O60": [9.45, 9.68, 0.51], "O61": [6.91, 4.52, 11.41], "O62": [11.02, 10.83, 2.35], "O63": [8.01, 4.22, 8.55], "O64": [0.96, 11.17, 5.2], "O65": [8.16, 10.04, 5.28], "O66": [7.0, 11.34, 10.95], "O67": [2.44, 0.51, 9.03], "O68": [9.53, 3.19, 10.31], "O69": [7.12, 7.39, 10.9], "O70": [3.52, 10.73, 4.56], "O71": [10.12, 7.74, 10.82], "O72": [5.87, 11.94, 6.24], "O73": [5.31, 8.88, 0.04], "O74": [7.66, 11.35, 8.43], "O75": [1.63, 0.33, 2.7], "O76": [1.45, 7.59, 9.46], "O77": [4.32, 2.97, 4.97], "O78": [2.56, 7.76, 11.76], "O79": [3.18, 10.48, 7.41], "O80": [0.26, 9.03, 6.87], "O81": [9.88, 0.77, 11.46], "O82": [1.09, 6.57, 6.18], "O83": [2.54, 9.91, 10.04], "O84": [10.27, 9.83, 8.85], "O85": [8.49, 11.58, 1.96], "O86": [7.05, 5.7, 2.22], "O87": [4.61, 7.21, 9.77], "O88": [10.37, 4.9, 1.03], "O89": [0.79, 2.45, 7.99], "O90": [9.53, 7.72, 5.08], "Si91": [0.27, 3.86, 0.87], "Si92": [10.62, 8.49, 0.39], "Si93": [7.01, 12.23, 9.6], "Si94": [9.93, 11.14, 1.26], "Si95": [1.67, 3.8, 7.73], "Si96": [8.14, 8.49, 4.73], "Si97": [11.13, 10.62, 7.77], "Si98": [1.75, 8.6, 10.66], "Si99": [2.35, 10.9, 8.71], "Si100": [4.25, 9.9, 3.3], "Si101": [8.48, 3.08, 3.99], "Si102": [5.8, 3.42, 5.39], "Si103": [5.27, 7.3, 8.23], "Si104": [6.13, 5.0, 1.11], "Si105": [5.52, 7.63, 11.11], "Si106": [1.83, 0.02, 4.26], "Si107": [8.7, 2.83, 8.96], "Si108": [11.91, 5.7, 5.68], "Si109": [1.73, 1.4, 1.53], "Si110": [4.41, 2.76, 0.8], "Cl111": [0.18, 1.03, 3.86]}}, "gap_in_hse06_ev": 5.71, "gap_in_r2scan_ev": 4.49, "levels": [{"charges": "+1/0", "above_valence_edge_in_hse06_ev": 1.82, "below_conduction_edge_in_hse06_ev": 3.89, "above_valence_edge_in_r2scan_ev": 0.91}, {"charges": "0/−1", "above_valence_edge_in_hse06_ev": 1.08, "below_conduction_edge_in_hse06_ev": 4.63, "above_valence_edge_in_r2scan_ev": 0.38}, {"charges": "+1/−1", "above_valence_edge_in_hse06_ev": 1.45, "below_conduction_edge_in_hse06_ev": 4.26, "above_valence_edge_in_r2scan_ev": 0.65}], "vertical_levels": [{"from_charge": "+1", "to_charge": "0", "above_valence_edge_in_hse06_ev": 5.38, "below_conduction_edge_in_hse06_ev": 0.34}, {"from_charge": "0", "to_charge": "−1", "above_valence_edge_in_hse06_ev": 3.01, "below_conduction_edge_in_hse06_ev": 2.71}], "u_by_charge_in_hse06_ev": {"0": -0.74}, "states_in_hse06": [{"charge": "+1", "unpaired_electrons": 0, "carriers": "on or beside the defect", "lowest_of_the_charges_tried_at_fermi_levels": "below 1.45 eV", "formation_energy_in_hse06_ev": -0.57, "formation_energy_in_r2scan_ev": -0.06, "correction_included_in_hse06_ev": 0.29, "bonds_of_the_added_Cl": "O at 1.76 Å", "new_bonds_between_anions": ["O62–Cl111 at 1.76 Å"], "other_minima": [{"uncorrected_energy_over_this_in_hse06_ev": 0.85, "unpaired_electrons": 2, "carriers": "some trapped elsewhere in the film"}], "unpaired_electrons_tried_in_either_method": [0, 2], "starts": {"HSE06": 2, "r²SCAN": 25}, "largest_force_ev_per_angstrom": 0.036, "relaxed_positions_of_atoms_that_moved_over_0.15_angstrom": {"La6": [10.79, 9.92, 4.7], "O35": [9.49, 2.16, 4.7], "O47": [8.74, 4.69, 4.56], "O49": [8.44, 3.14, 2.41], "O62": [10.81, 11.08, 2.43], "O85": [8.33, 11.6, 1.75], "Si94": [9.77, 11.19, 1.12], "Cl111": [-1.58, 0.26, 3.13]}}, {"charge": "0", "unpaired_electrons": 1, "carriers": "on or beside the defect", "formation_energy_in_hse06_ev": 1.25, "formation_energy_in_r2scan_ev": 0.86, "bonds_of_the_added_Cl": "La at 2.90, La at 2.99 Å", "atoms_with_most_spin": [{"atom": "O21", "spin": 0.53, "from_the_added_atom_angstrom": 2.3, "bonds": "Si at 1.66, La at 2.74, La at 2.78, La at 2.97 Å"}, {"atom": "Cl111", "spin": 0.42}], "other_minima": [{"uncorrected_energy_over_this_in_hse06_ev": 0.09, "unpaired_electrons": 1}], "unpaired_electrons_tried_in_either_method": [1], "starts": {"HSE06": 2, "r²SCAN": 23}, "largest_force_ev_per_angstrom": 0.036, "relaxed_positions_of_atoms_that_moved_over_0.15_angstrom": {"La1": [11.67, 2.12, 10.14], "La19": [2.68, 3.65, 3.76], "O21": [11.85, 5.77, 4.13], "O22": [1.53, 5.19, 8.47], "O34": [1.89, 0.8, 11.55], "O35": [9.28, 2.06, 5.02], "O36": [0.44, 4.12, 10.61], "O42": [1.53, 4.08, 6.05], "O47": [8.69, 4.63, 4.59], "O48": [3.01, 2.35, 1.57], "O50": [0.38, 2.34, 1.07], "O55": [9.87, 2.04, 8.23], "O59": [3.46, 3.5, 7.9], "O64": [0.84, 11.29, 5.11], "O68": [9.46, 3.27, 10.51], "O70": [3.36, 10.71, 4.44], "O75": [1.54, 0.58, 2.69], "O89": [0.97, 2.54, 8.01], "Si91": [0.16, 3.96, 0.66], "Si95": [1.88, 3.85, 7.69], "Si107": [8.79, 2.81, 9.1], "Si109": [1.68, 1.39, 1.33], "Cl111": [-0.17, 3.12, 3.73]}}, {"charge": "−1", "unpaired_electrons": 0, "lowest_of_the_charges_tried_at_fermi_levels": "above 1.45 eV", "formation_energy_in_hse06_ev": 2.33, "formation_energy_in_r2scan_ev": 1.24, "correction_included_in_hse06_ev": 0.01, "bonds_of_the_added_Cl": "La at 2.78, La at 2.87 Å", "unpaired_electrons_tried_in_either_method": [0], "starts": {"HSE06": 1, "r²SCAN": 12}, "largest_force_ev_per_angstrom": 0.045, "relaxed_positions_of_atoms_that_moved_over_0.15_angstrom": {"La1": [11.69, 2.14, 10.11], "La17": [9.66, 6.12, 3.04], "O21": [11.93, 5.96, 4.08], "O22": [1.49, 5.21, 8.49], "O34": [1.9, 0.78, 11.53], "O35": [9.17, 2.11, 5.12], "O36": [0.41, 4.14, 10.61], "O39": [1.03, 8.55, 4.09], "O40": [6.02, 4.98, 5.41], "O42": [1.52, 4.17, 6.02], "O47": [8.66, 4.66, 4.58], "O48": [3.0, 2.33, 1.57], "O49": [8.57, 2.91, 2.54], "O50": [0.4, 2.3, 1.01], "O55": [9.89, 2.05, 8.26], "O59": [3.43, 3.55, 7.89], "O68": [9.44, 3.28, 10.52], "O70": [3.4, 10.71, 4.45], "O75": [1.58, 0.48, 2.65], "O82": [1.15, 6.7, 6.26], "O89": [0.96, 2.58, 7.95], "Si91": [0.16, 3.93, 0.67], "Si95": [1.86, 3.9, 7.65], "Si101": [8.4, 3.13, 4.11], "Si107": [8.79, 2.82, 9.11], "Si108": [12.02, 5.84, 5.68], "Si109": [1.69, 1.35, 1.32], "Cl111": [-0.18, 2.77, 3.71]}}]}